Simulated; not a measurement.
{"material": "amorphous SiO₂/largely crystalline HfO₂ with an oxide layer of 50% Ho and 50% Tl", "family": "dipole layers between amorphous silica and largely crystalline hafnia", "design": {"dopant": "Ho", "codopant": "Tl", "share": 50}, "added_cations_1e14_per_cm2": {"Ho": 3.63, "Tl": 3.63}, "method": "Learned potentials made this structure. NEP89 quenched the two films, and PET-MAD relaxed them, and then, with every mass set to 25 u, melted the middle of the stack at 5000 K, held it at 3200 K for 4.5 ps, cooled it to 1400 K in 9 ps and then to 100 K, and relaxed it. r²SCAN in our DFT code at 500 eV (PAW, Γ point, dipole correction) then relaxed it for up to 12 steps, towards 0.12 eV/Å. Atoms tagged 0 stayed where the potentials put them, and those tagged 2 moved as one body. The undoped stacks' and crystalline oxides' values were calculated beforehand in our DFT code, with the same PAW files. A threshold shift is the vacuum step of a blank, which is the same stack with a layer of HfO₂, less this stack's. The learned potential is poor for open 4f shells, so it melted Y in place of Ho, and only the DFT relaxation tells the two apart. There Ho is trivalent, with its 4f electrons held in the core, so their levels are left out of the gap.", "check_against_measurements": "This method missed its check: for six elements, differences between mean shifts were 0.32 V off, where 0.25 was allowed and predicting no change gives 0.44. That supports a large change's direction, and not its size. The other quantities are unchecked. No measured shift was compared for Ho. No measured shift was compared for Tl.", "limits": "There is no silicon channel, gate metal or fixed charge, and the layer was put at the interface by hand. The potentials have no explicit long-range electrostatics. PET-MAD's energies favour large dipoles more than r²SCAN's do, so it probably exaggerates differences between layers. The slab's free faces can set its gap. The melt's height is fixed by an assumed volume for each oxide, which the added thickness mostly repeats.", "note": "This is one small glass. Its step scatters from glass to glass by 0.6 to 1.2 V, depending on the layer, so only the mean of many is a prediction. A state's shares are as our DFT code divides it among the atoms, and another division would give other shares.", "caution": "Some of these results are doubtful; see the notes after them.", "zero_of_the_shifts": "The blank only adds HfO₂ to HfO₂, which should shift nothing, yet its vacuum step lies 0.26 ± 0.05 V from that of the stack with no layer, for an unknown cause. So the zero of these shifts is unsure by about that much, and those from the blank were mostly more negative than the measured ones.", "threshold_shift_of_all_cells_V": {"mean": -0.807, "standard_error": 0.076, "cells": 126, "mean_from_the_stack_with_no_layer": -0.536}, "r2SCAN": {"vacuum_step_hafnia_less_silica_eV": -0.813, "slab_gap_eV": 3.577, "highest_filled_state_shares": {"O": 0.65, "Si": 0.0, "Hf": 0.03, "Ho": 0.03, "Tl": 0.3}, "lowest_empty_state_shares": {"O": 0.34, "Si": 0.01, "Hf": 0.06, "Ho": 0.06, "Tl": 0.53}, "threshold_shift_V": -1.111, "largest_force_left_eV_per_angstrom": 0.095, "dopants": {"Ho": {"effective_coordination_number": 4.5, "oxygen_bond_angstrom": 2.197, "share_of_its_oxygens_on_Si": 0.56, "share_of_its_oxygens_on_Hf": 0.39}, "Tl": {"effective_coordination_number": 4.04, "oxygen_bond_angstrom": 2.659, "share_of_its_oxygens_on_Si": 0.38, "share_of_its_oxygens_on_Hf": 0.69}}, "Si_O_Si_bridges": 43, "oxygens_on_one_Si": 10, "O_O_bonds": 0}, "structure_from_the_learned_potentials": {"cell_angstrom": [10.5, 10.5, 29.0], "elements": "O O O O O Si O Si O O O O Si O Si O Si O Si O O O O Si O Si Si Si O Si O O O Si O Si Si O Si Si O O Si O O Si O Si O O O O O O O Si Si O O O O Si O O O O O O Si O O Si O O O O Hf O Hf Hf Hf Hf O O O O O O O Hf O O O O O O Hf O Hf Hf O O O O O O Hf O O O O Hf O Hf O O O Hf O Hf O O O O Hf O O O O O Hf Hf Hf O O Hf Hf O O Hf O Hf Hf Hf Ho Tl O Ho O O O O Tl Ho Ho O O Tl O Tl", "tags": "1110100010101001100111111110100100011111110100100011001110100000010000101121112222212122212111212212111121221121212122222211221222121111121121121111111111111111", "positions_angstrom": [[3.728, 2.247, 9.661], [2.79, 7.698, 9.911], [5.369, 8.078, 10.368], [7.817, 4.798, 7.99], [10.371, 3.771, 12.159], [1.522, 1.25, 6.24], [5.402, 3.393, 7.733], [4.64, 0.647, 6.371], [4.709, 0.362, 10.937], [2.52, 8.545, 5.42], [4.157, 4.692, 9.777], [1.077, 5.396, 6.72], [4.247, 0.704, 9.443], [9.558, 6.74, 7.951], [8.636, 4.002, 6.834], [9.319, 1.025, 9.209], [3.972, 7.594, 11.087], [3.071, 0.876, 6.126], [10.462, 2.067, 8.593], [3.413, 8.546, 12.263], [4.414, 3.089, 17.98], [7.611, 6.902, 9.633], [6.838, 2.091, 13.455], [9.166, 4.752, 11.728], [9.172, 0.229, 11.797], [7.422, 5.454, 15.83], [6.795, 2.632, 11.938], [1.106, 8.886, 6.137], [7.643, 4.088, 11.978], [4.436, 5.568, 5.738], [0.708, 10.421, 5.677], [0.657, 2.802, 9.86], [4.964, 9.688, 5.737], [10.241, 6.297, 6.532], [1.336, 2.779, 5.634], [8.289, 7.267, 13.321], [3.899, 3.423, 10.746], [7.29, 1.692, 10.752], [7.355, 2.301, 15.072], [8.386, 0.458, 10.447], [4.249, 6.206, 11.871], [9.358, 5.077, 10.155], [2.011, 4.146, 6.266], [7.292, 6.409, 14.395], [1.316, 8.785, 7.763], [4.153, 4.334, 8.218], [1.136, 1.453, 12.187], [5.995, 3.208, 6.209], [0.04, 7.7, 5.754], [4.352, 5.691, 7.359], [9.226, 6.073, 12.66], [8.71, 5.857, 16.683], [7.597, 3.036, 6.103], [9.241, 5.176, 5.865], [2.884, 10.26, 9.301], [1.034, 2.852, 11.437], [6.974, 8.098, 10.533], [9.753, 3.099, 7.575], [7.221, 7.646, 12.123], [5.626, 4.54, 5.344], [3.855, 8.33, 7.658], [4.02, 8.399, 6.029], [4.667, 7.1, 5.292], [5.421, 1.825, 5.605], [1.115, 1.322, 7.785], [7.6, 9.544, 10.106], [2.792, 3.655, 7.619], [5.012, 0.698, 7.955], [2.661, 8.774, 8.681], [3.067, 4.83, 5.224], [5.254, 3.284, 11.724], [8.626, 5.834, 8.92], [4.061, 0.494, 18.052], [5.872, 2.989, 20.009], [2.316, 2.087, 23.774], [2.528, 5.916, 16.395], [4.026, 9.587, 19.6], [7.522, 7.773, 18.174], [7.566, 8.485, 23.347], [2.314, 5.899, 22.252], [0.565, 8.486, 23.35], [0.566, 3.235, 23.349], [7.566, 7.012, 21.959], [9.368, 0.343, 20.058], [0.565, 9.737, 21.765], [0.606, 8.082, 17.92], [0.566, 1.764, 21.96], [5.816, 7.34, 23.773], [0.566, 4.486, 21.767], [5.681, 6.965, 18.455], [9.313, 9.779, 23.721], [5.782, 0.388, 20.065], [2.3, 5.625, 20.125], [0.561, 5.59, 18.242], [9.314, 2.087, 23.773], [9.387, 8.382, 19.783], [4.066, 8.485, 23.351], [7.564, 1.762, 21.959], [5.918, 1.627, 18.33], [5.815, 5.898, 22.251], [6.109, 1.826, 16.012], [4.061, 5.568, 18.309], [5.977, 5.591, 19.984], [9.099, 5.639, 19.929], [2.315, 7.338, 23.776], [7.468, 0.231, 18.113], [5.814, 0.649, 22.249], [9.315, 7.338, 23.775], [5.753, 8.391, 19.905], [2.309, 8.37, 19.803], [4.063, 4.485, 21.768], [9.439, 6.923, 18.344], [7.565, 9.736, 21.764], [2.287, 6.804, 18.393], [4.063, 9.735, 21.766], [1.418, 9.826, 13.83], [2.313, 9.78, 23.724], [2.314, 0.65, 22.25], [0.566, 7.013, 21.96], [9.315, 0.65, 22.248], [5.815, 2.089, 23.774], [5.814, 4.53, 23.726], [4.543, 4.326, 14.562], [0.584, 2.924, 17.997], [7.565, 3.234, 23.35], [4.065, 1.763, 21.961], [9.106, 8.468, 13.923], [4.065, 7.011, 21.963], [7.563, 4.486, 21.766], [2.312, 4.53, 23.727], [7.635, 4.058, 19.747], [9.315, 5.899, 22.251], [7.571, 9.426, 19.631], [2.42, 3.096, 19.727], [9.37, 3.079, 19.958], [2.359, 1.795, 18.16], [4.194, 4.157, 19.741], [9.315, 4.528, 23.723], [2.335, 0.416, 20.078], [0.631, 9.558, 19.579], [5.816, 9.78, 23.723], [0.595, 4.163, 19.642], [3.903, 4.499, 16.436], [4.065, 3.234, 23.351], [9.325, 1.582, 18.212], [2.282, 9.384, 16.146], [2.539, 3.551, 11.608], [9.904, 0.063, 13.722], [7.522, 3.963, 15.149], [4.053, 8.094, 18.022], [2.683, 2.799, 16.289], [7.533, 2.963, 18.059], [4.13, 1.706, 14.662], [5.639, 5.279, 13.08], [2.846, 0.061, 12.256], [8.756, 1.503, 15.219], [6.029, 5.668, 16.658], [1.594, 7.271, 13.575], [0.841, 0.341, 17.951], [0.468, 4.32, 15.765]]}, "structure_after_r2SCAN": {"cell_angstrom": [10.5, 10.5, 29.0], "elements": "O O O O O Si O Si O O O O Si O Si O Si O Si O O O O Si O Si Si Si O Si O O O Si O Si Si O Si Si O O Si O O Si O Si O O O O O O O Si Si O O O O Si O O O O O O Si O O Si O O O O Hf O Hf Hf Hf Hf O O O O O O O Hf O O O O O O Hf O Hf Hf O O O O O O Hf O O O O Hf O Hf O O O Hf O Hf O O O O Hf O O O O O Hf Hf Hf O O Hf Hf O O Hf O Hf Hf Hf Ho Tl O Ho O O O O Tl Ho Ho O O Tl O Tl", "tags": "1110100010101001100111111110100100011111110100100011001110100000010000101121112222212122212111212212111121221121212122222211221222121111121121121111111111111111", "positions_angstrom": [[3.72, 2.222, 9.676], [2.785, 7.686, 9.891], [5.386, 8.118, 10.242], [7.817, 4.798, 7.99], [10.457, 3.826, 12.123], [1.522, 1.25, 6.24], [5.402, 3.393, 7.733], [4.64, 0.647, 6.371], [4.845, 0.37, 10.89], [2.52, 8.545, 5.42], [4.155, 4.679, 9.769], [1.077, 5.396, 6.72], [4.289, 0.698, 9.439], [9.558, 6.74, 7.951], [8.636, 4.002, 6.834], [9.357, 0.975, 9.102], [4.02, 7.624, 11.015], [3.071, 0.876, 6.126], [10.462, 2.067, 8.593], [3.532, 8.6, 12.191], [4.894, 3.212, 17.588], [7.602, 6.862, 9.641], [7.175, 2.095, 13.218], [9.29, 4.805, 11.608], [9.183, 0.233, 11.675], [7.826, 5.478, 15.521], [6.933, 2.68, 11.747], [1.106, 8.886, 6.137], [7.749, 4.165, 11.762], [4.436, 5.568, 5.738], [0.708, 10.421, 5.677], [0.668, 2.792, 9.857], [4.964, 9.688, 5.737], [10.241, 6.297, 6.532], [1.336, 2.779, 5.634], [8.445, 7.384, 13.121], [3.955, 3.407, 10.741], [7.357, 1.739, 10.539], [7.73, 2.378, 14.793], [8.409, 0.453, 10.328], [4.336, 6.238, 11.766], [9.498, 5.07, 10.036], [2.011, 4.146, 6.266], [7.516, 6.481, 14.176], [1.316, 8.785, 7.763], [4.153, 4.334, 8.218], [1.146, 1.453, 12.16], [5.995, 3.208, 6.209], [0.04, 7.7, 5.754], [4.352, 5.691, 7.359], [9.351, 6.196, 12.413], [9.152, 5.913, 16.295], [7.597, 3.036, 6.103], [9.241, 5.176, 5.865], [2.92, 10.243, 9.339], [1.084, 2.857, 11.419], [6.983, 8.147, 10.429], [9.753, 3.099, 7.575], [7.262, 7.749, 12.022], [5.626, 4.54, 5.344], [3.855, 8.33, 7.658], [4.02, 8.399, 6.029], [4.667, 7.1, 5.292], [5.421, 1.825, 5.605], [1.115, 1.322, 7.785], [7.624, 9.555, 9.942], [2.792, 3.655, 7.619], [5.012, 0.698, 7.955], [2.661, 8.774, 8.681], [3.067, 4.83, 5.224], [5.382, 3.306, 11.605], [8.626, 5.834, 8.92], [4.533, 0.618, 17.628], [6.374, 3.106, 19.594], [2.81, 2.214, 23.328], [3.022, 6.077, 15.957], [4.515, 9.706, 19.162], [7.994, 7.894, 17.74], [8.06, 8.612, 22.901], [2.808, 6.026, 21.806], [1.059, 8.613, 22.904], [1.06, 3.362, 22.904], [8.06, 7.139, 21.513], [9.853, 0.456, 19.602], [1.059, 9.864, 21.319], [1.073, 8.214, 17.467], [1.06, 1.89, 21.514], [6.31, 7.467, 23.328], [1.06, 4.613, 21.321], [6.156, 7.086, 18.055], [9.807, 9.906, 23.275], [6.267, 0.497, 19.629], [2.742, 5.763, 19.693], [1.044, 5.707, 17.775], [9.808, 2.214, 23.327], [9.87, 8.486, 19.348], [4.56, 8.612, 22.905], [8.058, 1.889, 21.513], [6.39, 1.744, 17.92], [6.308, 6.025, 21.806], [6.469, 1.906, 15.697], [4.498, 5.705, 17.93], [6.458, 5.707, 19.556], [9.609, 5.747, 19.481], [2.809, 7.465, 23.33], [7.95, 0.348, 17.688], [6.308, 0.776, 21.803], [9.809, 7.465, 23.329], [6.236, 8.507, 19.491], [2.786, 8.506, 19.355], [4.557, 4.612, 21.322], [9.919, 7.043, 17.9], [8.059, 9.863, 21.318], [2.753, 6.93, 17.97], [4.557, 9.862, 21.32], [1.569, 9.841, 13.67], [2.807, 9.907, 23.278], [2.808, 0.777, 21.804], [1.059, 7.14, 21.514], [9.809, 0.777, 21.802], [6.309, 2.216, 23.328], [6.308, 4.657, 23.28], [5.018, 4.362, 14.251], [1.047, 3.036, 17.595], [8.059, 3.361, 22.904], [4.559, 1.89, 21.515], [9.285, 8.566, 13.703], [4.559, 7.138, 21.517], [8.057, 4.612, 21.32], [2.806, 4.656, 23.281], [8.119, 4.174, 19.308], [9.809, 6.026, 21.805], [8.058, 9.542, 19.193], [2.891, 3.24, 19.315], [9.833, 3.183, 19.515], [2.803, 1.902, 17.798], [4.685, 4.273, 19.325], [9.808, 4.655, 23.277], [2.813, 0.552, 19.627], [1.093, 9.678, 19.136], [6.31, 9.907, 23.277], [1.054, 4.301, 19.21], [4.346, 4.611, 16.08], [4.559, 3.361, 22.905], [9.786, 1.707, 17.783], [2.819, 9.507, 15.781], [2.601, 3.52, 11.619], [10.096, 0.134, 13.538], [7.951, 4.019, 14.798], [4.547, 8.223, 17.593], [3.124, 2.926, 15.924], [8.012, 3.081, 17.609], [4.49, 1.75, 14.371], [5.926, 5.433, 12.78], [2.923, 0.083, 12.15], [9.124, 1.589, 15.002], [6.472, 5.652, 16.395], [1.7, 7.274, 13.508], [1.3, 0.46, 17.514], [0.914, 4.33, 15.367]]}, "notes_on_the_results": {"known_limit": "Where our DFT code holds a lanthanide's 4f shell in the core, it uses pslibrary's PAW files with an added f projector. That projector was set by agreement with VASP, so a repeat in VASP isn't wholly independent. "}, "run_times": ["melt and quench of 2 cells with the learned potential PET-MAD, 64 runs (160 atoms): 2,707 to 10,926 s each on 4 vCPUs (AMD EPYC, Intel Xeon).", "r²SCAN relaxation in our DFT code, 126 runs (160 atoms): 123 to 1,698 s each on 16 vCPUs (AMD EPYC, Intel Xeon).", "HSE06 single point in our DFT code, 4 runs (160 atoms): 469 to 783 s each on 16 vCPUs (AMD EPYC, Intel Xeon)."]}